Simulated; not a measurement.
{"formula": "Ti2C", "space_group": "Fd-3m", "property": "dilute substitutional solute", "of": {"solute": "Se"}, "method": {"name": "r²SCAN supercell, relaxed in a fixed cell and corrected for its strain", "program": "dft", "known_error": "In pure non-magnetic metals, plain r²SCAN missed 22 measured heats of solution by 0.13 eV on average and up to 0.5, 32 changes of volume by 0.6 Å³ and up to 3.8, with transition metals' the worst, and 18 bindings with a vacancy by 0.07 eV and up to 0.2, and all three heats at saturation were 0.3 to 0.7 eV too high; no compound was checked."}, "notes": ["One atom of Se took the place of one of C or Ti in a supercell of 72 atoms that repeats every 10.6 Å, and the atoms were relaxed in the fixed cell. Each of two unlike sites was calculated."], "caution": "Some of these results are doubtful; see the notes after them.", "structure": {"origin_choice": 2, "cell": {"a": 8.621}, "sites": [["Ti", "32e", 0.2437, 0.2437, 0.2437], ["C", "16c", 0, 0, 0]], "relaxed_in": "r²SCAN", "starting_structure": "a calculated one from the Materials Project"}, "values": {"replaces": "C", "heat_of_solution_from_its_element_eV": -0.41, "chemical_potential_of_the_replaced_atom_for_that_heat_from_its_element_eV": -2.26, "heat_of_solution_at_saturation_eV": 2.42, "change_of_volume_Å3_per_solute_atom": 11.8, "strongest_binding_with_a_neighbouring_vacancy_that_is_not_rare_at_that_chemical_potential_eV": 0.23, "that_vacancy_is_of": "C"}, "ground_state": {"method": "r²SCAN", "program": "dft", "energy_above_hull_meV_per_atom": 5, "magnetic_order": "none"}, "notes_on_the_results": {"notes": ["Its heat of solution on C is −0.41 eV, counted from trigonal Se (space group P3_121), so dissolving it gives off heat. That is for the growth of the host that favours the solute most, with a chemical potential, counted from the element at 0 K, of −2.26 eV for C, in equilibrium with elemental Ti and solid Ti₃C₂ from Alexandria. The heat would be 2.40 eV on Ti, in the growth that favours each. At saturation the heat on C is 2.42 eV, with chemical potentials, counted from the elements at 0 K, of −2.83 eV for Se and −2.26 eV for C, in equilibrium with solid Ti₃C₂ from Alexandria and solid Ti₃CSe from Alexandria. That heat depends on how stable solid Ti₃C₂ and solid Ti₃CSe really are, for which only a predicted structure was used. The higher the heat at saturation, the less dissolves.", "With the Se on C, relaxing moves the nearest atoms: 6 Ti by 0.27 Å outwards. The Se stays on the site, and as nearest neighbours has 6 Ti at 2.37 Å. By the cell's stress and the host's bulk modulus, each atom of Se would swell the crystal by 11.8 Å³, or 88% of a mean atom's volume. For the fixed cell's strain, 0.06 eV has been taken off its energy there. For a large misfit, larger cells changed the heats by up to 0.2 eV in our three tests, and may change them by more. This state has no moments, and no run started with one on the solute.", "On Ti the Se would change the volume by +7.3 Å³, ends 1.47 Å off the site, and has 4 Ti at 2.38 to 2.52 Å.", "Its binding energy with a vacancy of C at 3.05 Å is 0.23 eV, so they attract. There the Se, which is on C, moves 0.14 Å towards the empty site. With other neighbours it is 2.37 eV for Ti at 2.10 Å. Each is counted from the solute and the vacancy in cells of their own, with every cell corrected for its strain. A lone vacancy takes 1.00 eV on C and 5.01 eV on Ti, in the growth for which the heat of solution is given. A kind that takes over 0.3 eV more than the cheapest is rare, and its binding doesn't count. The binding of 0.23 eV is counted from cells with net moments of 1.3 μB for the pair, 0.0 for the lone vacancy and 0.0 for the lone Se, which the real crystal may lack.", "No site between the atoms was calculated. Each cell was relaxed again after the Se, or a lone vacancy's neighbour, had been pushed 0.3 Å off its place, so that no symmetry could hold it. That gained no more than 0.02 eV. A lower form may still have been missed. Zero-point motion and the entropy of vibrations are left out."]}, "run_times": {"this_property": ["Choice of a supercell: 3 s on 16 vCPUs (AMD EPYC).", "r²SCAN single point, 3 runs (12 atoms, 1,080 k-points): 50 to 64 s each on 4 vCPUs (AMD EPYC), summing to 2.7 min.", "r²SCAN single point, 12 runs: from 2.3 min (72 atoms, 3×3×3 k-mesh, spin-polarised) to 15 min (71 atoms, 180 k-points, spin-polarised) on 16 vCPUs (AMD EPYC), summing to 56 min.", "r²SCAN relaxation in a fixed cell, 19 runs (3×3×3 k-mesh): from 44 s (72 atoms, 4 steps) to 5.8 min (72 atoms, 16 steps) on 16 vCPUs (AMD EPYC), summing to 42 min.", "Together these used 26 vCPU-hours.", "Its runs, timed or not, include those on the perfect crystal, but not any shared ones behind its elements' energies and its competing phases."]}}